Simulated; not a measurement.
{"formula": "Hf6CoSn2", "space_group": "P-62m", "property": "optical response and colour of a metal", "method": {"name": "r²SCAN", "program": "dft", "known_error": "In our tests on 21 metals, its reflectance near 633 nm missed the measured one by 4 percentage points in the median, but by 19 to 28 in copper, TiN and AuAl₂, and in an earlier test by 38 in VN."}, "notes": ["The spectrum is that of independent particles, without local fields or spin–orbit coupling. The free electrons' damping isn't calculated, but taken as 0.1 eV. The transitions between bands are smeared by 0.1 eV, and their lifetimes, which would smooth peaks and dips, are left out.", "A reflectance is a flat surface's at normal incidence, and the colour is that of its mirror reflection in daylight. They and ε are means over polarisations. The film is free-standing and has that mean ε, and the sunlight is AM1.5G. The sphere is far smaller than the wavelength, and a value for a range is a mean over photon energy.", "The lowest plasmon is taken as the first energy at which ε₁ rises through zero with an ε₂ under 2, or under 5 if that zero is sharp. The strongest peak of energy loss can lie far higher. Over 8 eV ε₁ often grazes zero, so the plasmon can be many eV wide, and another zero could have counted. Its energy hasn't been tested against measurement."], "caution": "Some of these results are doubtful; see the notes after them.", "values": {"unscreened_plasma_energy_of_free_electrons_eV": 4.08, "least_unscreened_plasma_energy_over_polarisations_eV": 1.9, "polarisation_of_plasmon_and_onset": "along c", "lowest_plasmon_eV": 17.44, "interband_onset_eV": null, "reflectance_percent": {"450 nm": 45, "550 nm": 50, "633 nm": 51, "650 nm": 51}, "permittivity_at_633_nm": {"ε1": 2.5, "ε2": 19}, "interband_ε2": {"0.5 eV": 39, "0.75 eV": 25, "1 eV": 20, "1.25 eV": 22, "1.5 eV": 23, "2 eV": 18, "3 eV": 12, "5 eV": 10}, "colour_CIELAB": {"L*": 76, "a*": 0, "b*": 5, "C*": 5}, "sunlight_absorbed_by_an_opaque_piece_percent": 46, "daylight_through_a_10_nm_film_percent": 26, "width_of_hyperbolic_range_eV": 0.0, "absorption_of_a_small_sphere_in_water_um2_per_um3": {"400 to 700 nm": 15, "700 to 1350 nm": 5.1}, "mean_interband_ε2_from_800_to_2500_nm": 24}, "structure": {"cell": {"a": 7.91, "c": 3.412}, "sites": [["Hf", "3f", 0.3916, 0, 0], ["Hf", "3g", 0.7598, 0, 0.5], ["Co", "1a", 0, 0, 0], ["Sn", "2d", "1/3", "2/3", 0.5]], "relaxed_in": "r²SCAN", "starting_structure": "a calculated one from the Open Quantum Materials Database"}, "ground_state": {"method": "r²SCAN", "program": "dft", "energy_above_hull_meV_per_atom": 0, "magnetic_order": "none"}, "notes_on_the_results": {"notes": ["The free electrons' plasma energy is 4.08 eV (1.9 across c and 6.5 along c). The plasmon is given for light polarised along c, where the crystal conducts best. That polarisation's ε₁ first rises through zero at 3.18 eV, but with an ε₂ of 11 that is too damped to count as a plasmon. The lowest zero that is sharp, or has little loss, is the plasmon at 17.44 eV.", "For light polarised along c, the ε₂ of the transitions between bands is already over 1 at 0.3 eV, the lowest energy that is looked at, so no onset is given. A clear window, in which it stays under 1 just above the plasmon, is looked for only where the plasmon lies under 5 eV.", "At 633 nm, by axis, ε is 4.1 + 20i across c and −0.62 + 15i along c.", "The absorption of a small sphere of it in water has no strong, clear peak between 0.5 and 5 eV, but rises to 48 μm² per μm³ by 5 eV. The sphere's plasmon needs ε₁ near −3.5 and a small ε₂.", "From 0.38 eV to 3.17 eV, ε₁ is negative for one polarisation and positive for another, and that is the widest of several such stretches. But to count as hyperbolic it has to be larger in size than ε₂ in both, and no such range is 0.05 eV wide. Within that stretch it comes nearest at 1.08 eV, where ε is 15 + 22i across c and −22 + 21i along c.", "Its free electrons move almost only along one direction. Such a metal often opens a gap by a Peierls distortion, which needs a larger cell or less symmetry than the relaxation allows."]}, "run_times": {"this_property": ["r²SCAN single point with independent-particle optics (9 atoms, 468 k-points, 193 bands, k·p interpolation between the k-points): 2.9 min on 4 vCPUs (AMD EPYC)."]}}